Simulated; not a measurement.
{"formula": "Si3N4", "space_group": "P31c", "property": "point defect", "of": {"defect": "Sn on Si's site", "site": ["Si", "6c", 0.082, 0.5125, 0]}, "method": {"name": "r²SCAN supercell at one k-point, searched from several starting structures in PBEsol, corrected for its size, and set against HSE06's band edges, with the energies of the states that are stable or nearly so from a larger supercell of 168 atoms", "program": "VASP 6.6.1, with our DFT code for the band edges and the permittivity, and pydefect 0.10.1 for the correction", "known_error": "This sort of defect wasn't checked systematically, but donors' levels deeper than 0.1 eV were 0.4 eV from measured ones on average, and anion vacancies' 0.6 eV; formation energies were 0.5 eV off for Schottky and Frenkel pairs, nearly all in halides, and a like calculation of neutral oxygen vacancies was 0.8 eV off; those tests had no larger supercell."}, "notes": ["An electron that might trap itself beside it wasn't sought. Only the nearest neighbours are listed, so longer bonds may be left out. An element's sites are numbered in the order in which the structure lists them. HSE06 often makes so wide a gap too narrow, by a few tenths of an eV or, in the widest, by over 2 eV, so levels may lie further from one edge or both than is given, and one just inside the true gap may be missed. The edges' error also passes into the formation energies of charged states, and of those with a shallow or localised carrier.", "The remaining notes are on the crystal's structure and ground state.", "The gap in r²SCAN is typically 20 to 30% too narrow, by our tests."], "caution": "Some of these results are doubtful; see the notes after them.", "structure": {"cell": {"a": 7.752, "c": 5.62}, "sites": [["Si", "6c", 0.082, 0.5125, 0], ["Si", "6c", 0.0863, 0.8329, 0.2921], ["N", "2a", 0, 0, 0.2927], ["N", "2b", "1/3", "2/3", 0.9444], ["N", "6c", 0.0034, 0.6852, 0.0386], ["N", "6c", 0.0455, 0.3902, 0.2727]], "relaxed_in": "r²SCAN", "starting_structure": "a calculated one from the Materials Project"}, "values": {"host_band_gap_eV": 6.13, "stable_charges": [0, -2], "transition_levels": [{"charges": "0/-2", "above_valence_band_eV": 4.48, "below_conduction_band_eV": 1.65}], "formation_energy_with_fermi_level_at_valence_band_top_eV": {"0": 2.81, "-1": 7.97, "-2": 11.77}, "formation_energy_with_fermi_level_in_mid_gap_eV": 2.81, "growth_for_these_energies": {"favours_the_defect": "most", "chemical_potentials_from_elements_at_0_K_eV": {"Sn": 0.0, "Si": -1.61}, "in_equilibrium_with": ["N₂ gas at 1000 K and 1 bar", "elemental Sn"]}}, "ground_state": {"method": "r²SCAN", "program": "our DFT code", "energy_above_hull_meV_per_atom": 0, "magnetic_order": "none"}, "notes_on_the_results": {"notes": ["Charges from +2 to −2 were calculated, in a supercell of 84 atoms whose images lie 9.6 Å apart. There, at one mean-value k-point, away from Γ, VASP relaxed 76 defect structures with PBEsol, and then, with r²SCAN, the best at each charge that the defect held. A relaxation stops, often at its first step in the second functional, once it is predicted to gain under 4 meV more in the first or 8 meV in the second, and that gain is counted. One that runs out of steps may have up to 50 meV left. The size correction (after Kumagai and Oba) uses a static permittivity of 7.6 to 7.8 by axis. Each of two sites of Si had its own search through the charges. The numbers here are for the site Si1, on which the defect costs least in r²SCAN, to within 0.1 eV, in mid-gap.", "Aligned by the mean electrostatic potential, HSE06's valence-band top lies 0.70 eV below r²SCAN's, and its conduction-band bottom 0.10 eV above r²SCAN's, whose gap is 5.33 eV with the supercell's settings. Unless it is said below, a deep level stays put while those edges move, so its depth changes by that edge's shift.", "With r²SCAN, VASP also relaxed the states that are stable or nearly so in a larger supercell, of 168 atoms whose images lie 13.4 Å apart, and corrected them likewise. That changed their energies by −0.01 eV at +1 with the hole trapped, −0.02 eV at 0, −0.04 eV at −1 and −0.10 eV at −2. The results include those changes, while the structures and any other state's energy are the first cell's. Counting from the valence-band top, the first cell alone gave (+1/0) at 0.07 eV; (0/−2) at 4.52 eV. Not all of that is settled.", "The level (0/−2) takes more than one electron at once (negative U), and there the charge −1 lies 0.68 eV higher.", "At a charge of 0, it has 4 N at 1.95 to 1.99 Å, where Si had 4 N at 1.74 Å. At a charge of −2, it has 3 N at 2.14 to 2.21 Å, where Si had 4 N at 1.74 Å (of which 1 N is now 3.67 Å away), and lies 1.8 Å off the site. At a charge of +1 the defect has the localised hole. 61% of its orbital is on one N, with 16% in all on two more N nearby. The first N's 2 bonds to Si, of 1.71 Å, lengthen by 0.06 Å, and its bond to Sn, of 1.98 Å, lengthens by 0.06 Å.", "The levels on the other site are only for information, and are from r²SCAN's energies in the first supercell, counted from HSE06's valence-band top. On Si2 it costs 0.26 eV more in mid-gap, and has (+1/0) at 0.35 eV; (0/−2) at 4.99 eV; (−2/−3) at 5.16 eV; (−3/−4) at 5.36 eV.", "These further numbers aren't settled. The distortion that traps the hole costs 0.69 eV, so that its light would peak at 5.39 eV.", "A hole traps itself beside it by 0.05 eV, and in the perfect crystal by perhaps 0.29 eV, so the defect hardly binds it, and the energy and levels at a charge of +1 aren't counted.", "These numbers aren't settled, and are only for information. With the Fermi level at the valence-band top, the formation energy came out at 5.66 eV at a charge of +2 and 2.75 eV at +1. A localised carrier's energy is from an orbital of the distorted cell without it, and moves with its band edge from r²SCAN to HSE06. Counted from the valence-band top, the runs put the level (+1/0) at 0.05 eV.", "N₂ is taken as no richer than at 1000 K and 1 bar, and all else is at 0 K. With the Fermi level less than 0.25 eV below the conduction-band bottom its energy is below zero, so it would form until it had pushed the Fermi level back. The supercell's shape and volume were held, and the strain around this Sn reaches its images, so the formation energies may be too high or too low.", "Another form of this crystal is 3 meV per atom lower, so this one may be unstable to a distortion that this supercell can't hold.", "The functionals r²SCAN and HSE06 agree that this defect can turn negative (an acceptor level), and that it is stable at a charge of 0 and −2. A level counts here however deep it is, and needn't dope the crystal. Further charges may be stable in HSE06. The one level that can be compared is (0/−2): r²SCAN and HSE06 put it 73% and 74% of the way up their gaps, and differ by 1% of the gap. These results aren't independent: the hybrid starts from r²SCAN's structures and spins and tries no other charge, and r²SCAN takes HSE06's band edges. The defect wasn't calculated in DD-RSH-CAM.", "Across a series of dopants on Si's site in this crystal, r²SCAN, HSE06 and DD-RSH-CAM mostly agree on the trend of the levels that all three give as values. Among 11 dopants, 38 pairs of those levels have the same charges and lie at least 5% of the gap apart in some functional, and all three put 37 of these pairs in the same order. That leaves out any level that one of them doesn't settle, on which they may agree less. On whether a dopant can turn positive, negative, both or neither anywhere in the gap, they agree for 6 of the 7 whose stable charges all three give."]}, "run_times": {"this_property": ["Our DFT code, r²SCAN single point (28 atoms, 36 k-points): 8 s on 4 vCPUs (AMD EPYC).", "Our DFT code, HSE06 single point with band energies (28 atoms, 24 k-points, bands at 1 k-point): 51 s on 16 vCPUs (AMD EPYC).", "Our DFT code, r²SCAN single point with band energies (28 atoms, 80 k-points, bands at 4 k-points): 10 s on 4 vCPUs (AMD EPYC).", "Our DFT code, r²SCAN DFPT Γ-point phonons, permittivity and Born charges with their ground state (28 atoms, 36 k-points, further k-points of its own for the field's response): 52 s on 16 vCPUs (AMD EPYC).", "pydefect, finite-size charge corrections, 88 runs: 2 to 7 s each on 4 vCPUs (AMD EPYC), summing to 4.2 min.", "Its runs, timed or not, include those on the perfect crystal, and any on an element, but not those behind its hull of competing phases."]}}